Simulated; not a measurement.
{"formula": "Ba2PrSbO6", "space_group": "R-3", "property": "phonon spectrum", "method": {"name": "harmonic phonons by finite displacements in r²SCAN", "program": "Our DFT code for the forces and phonopy 4.13 for the interpolation, with our own scripts for the force constants and sums", "known_error": "In our tests of r²SCAN on insulators without moments, the highest optical frequency at Γ, without any longitudinal shift, was typically 1.3% from the measured one (91 crystals) and the entropy at 298 K 1.2% (62), with nine in ten within about 6 and 4%, but one soft polar mode was 30% too low."}, "notes": ["The force constants are from frozen waves at 4 distinct wavevectors, on a superlattice that is at least 12 Å across.", "The LO–TO splitting is from Born charges and ε∞ found by perturbation theory in our DFT code with r²SCAN.", "The sums over the modes are given whether or not the crystal survives to each temperature, and leave out anharmonicity and thermal expansion.", "The sums also lack the part of the 4f electrons that are held in the core.", "An instability between the calculated wavevectors could be missed, as could a weak one to a uniform strain.", "The Debye temperature is that of a Debye spectrum with the same mean frequency, and can lie far from the usual one, which rests on the sound waves.", "Wavevectors q are in the reciprocal axes of the conventional cell.", "Our tests of these vibrations against measurement had no crystal with a partly filled 4f shell in the core.", "The values leave out spin–orbit coupling.", "The remaining notes are on the crystal's structure and ground state.", "Pr is calculated as trivalent, with its 4f electrons held in the core, so their moment and levels are left out. Its PAW file is pslibrary's, regenerated with an added f projector that was set by agreement with VASP.", "Pr's filled 4f level can really lie above the anions' bands, and narrow the gap greatly.", "The gap in r²SCAN is usually too narrow, unless a real 4f level lies inside it.", "The ground state's values with spin–orbit coupling are our DFT code's without it, plus the changes that VASP finds in r²SCAN, since our DFT code can't add it with our PAW files that hold 4f electrons in the core."], "caution": "Some of these results are doubtful; see the notes after them.", "structure": {"cell": {"a": 6.116, "c": 14.831}, "sites": [["Ba", "6c", 0, 0, 0.2514], ["Pr", "3a", 0, 0, 0], ["Sb", "3b", 0, 0, 0.5], ["O", "18f", 0.0296, 0.4686, 0.2441]], "relaxed_in": "r²SCAN", "starting_structure": "a calculated one from the Materials Project"}, "values": {"has_imaginary_modes": false, "highest_frequency_cm-1": 735, "optical_frequencies_at_gamma_cm-1": [33, 33, 88, 92, 108, 108, 112, 112, 154, 179, 186, 186, 224, 224, 266, 317, 326, 326, 354, 369, 369, 563, 563, 588, 594, 594, 735], "frequencies_at_zone_boundary_cm-1": {"q = (1/2, 0, 1/2)": [55, 69, 73, 76, 81, 90, 92, 119, 132, 152, 154, 173, 176, 185, 187, 217, 259, 280, 327, 336, 338, 352, 402, 423, 524, 529, 613, 615, 714, 723], "q = (0, 1/2, 1)": [58, 64, 70, 77, 82, 92, 105, 108, 127, 129, 166, 175, 184, 191, 198, 241, 250, 272, 326, 339, 342, 351, 406, 428, 565, 587, 588, 592, 683, 721], "q = (0, 0, 3/2)": [73, 73, 75, 87, 89, 89, 118, 118, 148, 148, 152, 175, 175, 180, 184, 256, 256, 258, 338, 338, 350, 350, 387, 405, 529, 529, 615, 615, 711, 723]}, "dispersion_cm-1": {"(ζ, 0, 0)": {"ζ = 0": [0, 0, 0, 33, 33, 88, 92, 108, 108, 112, 130, 154, 179, 186, 220, 224, 241, 266, 317, 326, 354, 369, 369, 420, 563, 563, 588, 594, 693, 735], "ζ = 3/4*": [64, 68, 76, 80, 88, 93, 110, 114, 127, 146, 152, 167, 176, 187, 194, 237, 260, 269, 324, 332, 348, 356, 398, 412, 529, 563, 586, 619, 707, 722], "ζ = 3/2": [58, 64, 70, 77, 82, 92, 105, 108, 127, 129, 166, 175, 184, 191, 198, 241, 250, 272, 326, 339, 342, 351, 406, 428, 565, 587, 588, 592, 683, 721]}, "(ζ, ζ, 0)": {"ζ = 0": [0, 0, 0, 33, 33, 88, 92, 108, 108, 112, 130, 154, 179, 186, 220, 224, 241, 266, 317, 326, 354, 369, 369, 420, 563, 563, 588, 594, 693, 735], "ζ = 1/3*": [60, 67, 73, 74, 78, 95, 113, 122, 128, 140, 159, 168, 176, 183, 196, 239, 253, 279, 330, 333, 337, 351, 414, 416, 533, 573, 586, 610, 709, 716], "ζ = 1/2": [58, 64, 70, 77, 82, 92, 105, 108, 127, 129, 166, 175, 184, 191, 198, 241, 250, 272, 326, 339, 342, 351, 406, 428, 565, 587, 588, 592, 683, 721]}, "(0, 0, ζ)": {"ζ = 0": [0, 0, 0, 33, 33, 88, 108, 108, 112, 112, 123, 154, 186, 186, 224, 224, 229, 270, 326, 326, 354, 369, 369, 401, 563, 563, 594, 594, 689, 735], "ζ = 3/4*": [50, 50, 77, 80, 80, 88, 107, 107, 119, 125, 125, 161, 184, 184, 216, 240, 240, 264, 327, 327, 364, 364, 370, 404, 543, 543, 608, 608, 697, 732], "ζ = 3/2": [73, 73, 75, 87, 89, 89, 118, 118, 148, 148, 152, 175, 175, 180, 184, 256, 256, 258, 338, 338, 350, 350, 387, 405, 529, 529, 615, 615, 711, 723]}}, "density_of_states": {"bin_width_cm-1": 40, "percent_of_modes": [0, 13, 13, 10, 13, 3, 7, 1, 12, 2, 5, 0, 0, 5, 5, 4, 0, 5, 2]}, "mean_frequency_cm-1": 282, "mean_frequency_by_element_cm-1": {"Ba": 92, "Pr": 158, "Sb": 245, "O": 373}, "debye_temperature_of_the_mean_frequency_K": 541, "widest_gap_cm-1": 96, "branch_groups": [{"branches": 18, "range_cm-1": [0, 281], "kinetic_energy_percent": {"O": 41, "Ba": 33, "Pr": 16, "Sb": 10}}, {"branches": 6, "range_cm-1": [317, 428], "kinetic_energy_percent": {"O": 81, "Sb": 17}}, {"branches": 4, "range_cm-1": [524, 619], "kinetic_energy_percent": {"O": 97}}, {"branches": 2, "range_cm-1": [683, 735], "kinetic_energy_percent": {"O": 97}}], "zero_point_energy_meV_per_atom": 52.5, "vibrational_free_energy_meV_per_atom": {"50 K": 52, "100 K": 49, "200 K": 34, "298 K": 11, "600 K": -99, "1000 K": -301}, "vibrational_entropy_J_per_K_mol_atoms": {"50 K": 2.9, "100 K": 8.8, "200 K": 18.9, "298 K": 26.5, "600 K": 42.2, "1000 K": 54.5}, "isochoric_heat_capacity_J_per_K_mol_atoms": {"50 K": 5.6, "100 K": 11.4, "200 K": 17.7, "298 K": 20.7, "600 K": 23.6, "1000 K": 24.4}, "isochoric_specific_heat_at_298_K_J_per_g_K": 0.326, "mean_on_site_force_constant_N_per_m": {"Ba": 85, "Pr": 252, "Sb": 568, "O": 167}, "rms_displacement_along_one_axis_at_298_K_Å": null, "rms_displacement_along_one_axis_at_0_K_Å": null, "rms_displacement_by_axis_at_298_K_Å": null}, "ground_state": {"method": "r²SCAN", "program": "our DFT code", "energy_above_hull_meV_per_atom": 0, "magnetic_order_without_4f_moments": "none"}, "notes_on_the_results": {"notes": ["No mode is imaginary at the wavevectors that were calculated. Between them the interpolation dips to 4i cm⁻¹ in a few modes, which is probably its own error.", "The optical frequencies at Γ are without the shift of the longitudinal modes, which takes none above the highest.", "The zone's boundary is listed only where a wave doubles the cell. The softest mode there has 62% of its kinetic energy on Ba, 20% on O and 18% on Pr, and moves the atoms mostly perpendicular to c. O moves furthest.", "The displacements are unsettled and may be far off, and the sums at 50 to 200 K are less sure than the rest, since they rest on the longest waves, which the interpolation makes too soft.", "The dispersion's lines are in the reciprocal axes of the conventional cell, and run from Γ up to the wave that doubles the primitive cell. A point with * is interpolated, which is least sure for the lowest branches, and can make a real mode imaginary. At ζ = 0 the longitudinal modes have their shift for that direction. Here the interpolation may well make the lowest modes too soft."]}, "run_times": {"this_property": ["Our DFT code, r²SCAN single point, 51 runs: from 9 s (10 atoms, 4×4×4 k-mesh) to 34 s (20 atoms, 32 k-points) on 4 vCPUs (AMD EPYC), summing to 19 min.", "Our DFT code, r²SCAN DFPT permittivity and Born charges with their ground state (10 atoms, 4×4×4 k-mesh, 4×4×4 k-mesh for the field's response in a reduced basis, 8×8×8 k-mesh for the sum of the electric susceptibility): 68 s on 16 vCPUs (AMD EPYC).", "phonopy, phonon spectrum and thermal properties from given force constants (10 atoms): 3 s on 4 vCPUs (Intel Xeon).", "phonopy, phonon density of states from given force constants (10 atoms): 3 s on 4 vCPUs (Intel Xeon).", "phonopy, phonon dispersion from given force constants (10 atoms): 1 s on 4 vCPUs (Intel Xeon).", "Together these used 96 vCPU-minutes."]}}